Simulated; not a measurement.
{"formula": "VWSi4", "space_group": "C2/m", "property": "relaxed structure and formation energy", "method": {"name": "r²SCAN", "program": "our DFT code", "known_error": "On alloys and other crystals with few anions or none in our tests, it missed measured formation enthalpies by 0.05 eV per atom and volumes by 1.5% on average. Its competing phases and elements may have used any of our builds. Put on one zero, their energies agreed within 0.13 meV per atom in nine of ten, but about one magnetic run in fifty ended in another state."}, "notes": ["A learned potential took the relaxation's first steps, and DFT finished it. No distortion of lower symmetry was looked for, except any that an order of spins or orbitals brings, so the crystal may be unstable against one.", "The values with spin–orbit coupling rest on a further run, with no atom moved. All the others leave it out. In our tests on six compounds, our DFT code and VASP differed by 0.01 eV per atom on average in the coupling's effect on the formation energy.", "The hull is built from a list of measured and predicted phases of these elements, in the same method. Most of those were relaxed by a learned potential and then loosely by DFT, which in a few left the potential's cell as it was.", "In our tests the cohesive energies of 22 transition metals missed by 0.4 eV per atom on average, and a compound carries its elements' errors in proportion.", "The states at the Fermi level are averaged over about 0.1 eV.", "A label such as Si1 counts that element's sites, in the structure's order.", "The formation energy is relative to bcc V, bcc W and diamond Si.", "Our list of phases has no other structure of this formula, so none was compared."], "values": {"formation_energy_eV_per_atom": -0.362, "energy_above_hull_meV_per_atom": 27, "cohesive_energy_eV_per_atom": 5.58, "band_gap_eV": 0.0, "states_at_fermi_level_per_eV_per_atom": 0.31, "unenhanced_sommerfeld_coefficient_mJ_per_K2_per_mol_of_atoms": 0.73, "density_g_per_cm3": 7.39, "volume_Å3_per_atom": 13.0, "magnetic_order": "none", "formation_energy_with_spin_orbit_eV_per_atom": -0.351, "band_gap_with_spin_orbit_eV": 0.0, "states_at_fermi_level_with_spin_orbit_per_eV_per_atom": 0.31, "dimensions_of_bonding": 3, "is_polar": false, "nearest_neighbours_Å": {"Si–Si": 2.55, "V–Si": 2.55, "W–Si": 2.6}, "neighbours": {"V": "10 Si (4 at 2.55, 4 at 2.56 and 2 at 2.60 Å), 2 W at 3.16 Å and 2 V at 3.17 Å", "W": "10 Si (4 at 2.60 and 6 at 2.61 Å), 2 V at 3.16 Å and 2 W at 3.17 Å", "Si1": "5 Si (2 at 2.55, 1 at 2.57 and 2 at 2.60 Å), 3 V (2 at 2.56 and 1 at 2.60 Å) and 2 W at 2.61 Å", "Si2": "2 V at 2.55 Å, 5 Si (1 at 2.57, 2 at 2.60 and 2 at 2.66 Å) and 3 W (2 at 2.60 and 1 at 2.61 Å)"}, "lowest_mixture_of_other_formulas": [{"formula": "VSi2", "space_group": "P6_222", "share_of_atoms": 0.5, "formation_energy_eV_per_atom": -0.464, "structure_is_from": "the Materials Project"}, {"formula": "WSi2", "space_group": "I4/mmm", "share_of_atoms": 0.5, "formation_energy_eV_per_atom": -0.312, "structure_is_from": "the Materials Project"}], "energy_above_that_mixture_meV_per_atom": 27}, "structure": {"cell": {"a": 8.392, "b": 3.174, "c": 6.318, "beta": 112.08}, "sites": [["V", "2a", 0, 0, 0], ["W", "2c", 0, 0, 0.5], ["Si", "4i", 0.3342, 0, 0.1608], ["Si", "4i", 0.3359, 0, 0.6745]], "relaxed_in": "r²SCAN", "before_relaxation": {"source": "a calculated one from the Alexandria database", "space_group": "C2/m", "cell": {"a": 8.458, "b": 3.192, "c": 6.365, "beta": 112.07}, "sites": [["V", "2a", 0, 0, 0], ["W", "2c", 0, 0, 0.5], ["Si", "4i", 0.3341, 0, 0.1608], ["Si", "4i", 0.3359, 0, 0.6746]]}}, "notes_on_the_results": {"notes": ["The relaxed crystal is itself among the listed phases, one from Alexandria.", "No lower state came from starting with parallel or opposed spins."]}, "run_times": {"relaxation_and_ground_state": ["The learned potential PET-OMat, first guess at the structure, which DFT may not use (6 atoms): 8 s on 4 vCPUs (Intel Xeon).", "Our DFT code, r²SCAN single point, 7 runs (6 atoms): from 8 s (120 k-points, spin-polarised) to 17 s (1,152 k-points) on 4 vCPUs (AMD EPYC), summing to 82 s.", "Our DFT code, r²SCAN single point, 4 runs (12 atoms, spin-polarised, light settings): from 8 s (240 k-points) to 10 s (256 k-points) on 16 vCPUs (AMD EPYC), summing to 35 s.", "Our DFT code, r²SCAN relaxation, 2 runs (6 atoms): 9 s (480 k-points, 6 steps) and 10 s (1,152 k-points, 4 steps) on 16 vCPUs (AMD EPYC).", "Our DFT code, r²SCAN single point with band energies (6 atoms, 576 k-points, bands at 869 k-points): 8 s on 16 vCPUs (AMD EPYC).", "Our DFT code, r²SCAN single point with density of states (6 atoms, 240 k-points, 1,920-point k-mesh for the density of states): 8 s on 16 vCPUs (AMD EPYC).", "Our DFT code, r²SCAN+SOC single point with density of states (6 atoms, 240 k-points, 1,920-point k-mesh for the density of states): 18 s on 16 vCPUs (AMD EPYC).", "Together these used 29 vCPU-minutes."]}}